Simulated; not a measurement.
{"step": "SiH2I2* → SiH2I* + I*", "covered_by": "F*, 21 in the cell, or 15.4 a nm²", "face": "C54-TiSi₂(111)", "about": "Part of a network of reactions for the thermal atomic layer deposition of TiSi2 on itself. The slab was cut from the crystal at rev-vdW-DF2's lattice (a = 4.805, b = 8.267, c = 8.541 Å), and is 6.9 Å thick, with its lowest 42% of atoms held and Si outermost. In rev-vdW-DF2 it had the lowest surface energy of 26 endings of 9 low-index faces that aren't polar, each in its smallest cell, at chemical potentials midway between those of the film's equilibria with its two neighbouring solids. In rev-vdW-DF2's tests of this slab with Cl, CO and an adatom, a finer k-mesh than the energies' moved an energy of adsorption by up to 0.01 eV (1.1%), a wider cell (where the site was the same) by 0.006 eV (0.5%), and more held layers by 0.04 eV (3.5%), where the percentages are of those energies' mean size. The film is taken to be this form of the crystal, though it may grow in another, or be amorphous.", "method": "Plane-wave PAW DFT in our DFT code. rev-vdW-DF2 made the structures and vibrations, from starts that learned potentials proposed, and r²SCAN+rVV10, optB88-vdW and RPBE are single points on those structures. optB88-vdW is close kin to rev-vdW-DF2, so their agreement shows little. RPBE has no dispersion, so it binds large fragments too weakly, to the slab and to each other. A star marks what is adsorbed. Energies are electronic, with no zero-point energy unless they say so. PET-MAD ran with D3 dispersion. The slab is Ti24Si48, with its lowest 30 atoms held, in a cell of 1.36 nm² by 27.5 Å, with a dipole correction. Its k-mesh is 2×2 shifted for structures and 3×3 for energies, which are extrapolated from a Gaussian smearing of 0.2 eV. Each energy had a search for lower electronic states. rev-vdW-DF2's also tested for a magnet, and the other methods have spin only where it found one. In a bond or a structure the slab's atoms are marked (s) and the layer's (l), and z is from the slab's highest atom under the layer alone. Atoms count as bonded within 1.22 times the sum of their covalent radii plus 0.1 Å, and hollows of different stacking aren't told apart. Wavenumbers are with the slab held still, so by the reduced mass the stretch of a bond to one of its atoms is too low, by up to about half where that atom is much the lighter. The layer is held still too, so the stretch of a heavy atom's bond to one of its light atoms can be several times too low. The layer's copies are spectators, and whatever the equation names is added to them. Every structure has that same count, which stay whole on the slab but are arranged anew, and its energy is taken against the layer alone, as its own search arranged it, which needn't be the lowest way. What is added can squeeze the spectators into the rest of a small cell, which can cost more than on a wide face at this coverage. Only a metal atom that is added, bare or in a complex, may bond to spectators, and not if one of its ligands is their like. Any other bond to one counts as another species, and so as another step. Whether such a layer would form, or last at a process's temperature, isn't tested here. Each reactant and product is at its lowest found, in a cell of its own with the whole layer. But SiH2I2* was sought by landing the free molecule, so a lower form may lie behind a barrier. A path may pass through such a form, and the values still count from the given one.", "the_layer_alone_in_rev-vdW-DF2": {"copies_by_their_bonds": {"F to 1 Si and 1 Ti": 11, "F to 1 Si": 9, "F to 2 Ti": 1}, "it_rebuilds_the_face": "It moves atoms of the slab by up to about 1.7 Å."}, "search": "The learned potential PET-MAD began 18 scans and 40 guesses with the bonds half made, tried tops in 64 further arrangements of the spectators, and refined the lowest. A further search put DFT's top on the clean face among the spectators. DFT tried only the lowest few paths, and a lower one may exist. Moves between sites, of the spectators too, are taken to be faster than the step.", "known_errors": ["Against 15 barriers of small molecules on Ru, Rh, Ir and NiAl, derived from measurements (three are those of functionals that match molecular beams, one of them RPBE), the mean absolute error was 0.41 eV (46% of the mean size) in rev-vdW-DF2, 0.50 (55%) in r²SCAN+rVV10, 0.35 (39%) in optB88-vdW and 0.16 (18%) in RPBE. On average rev-vdW-DF2 put the 7 from the gas 0.56 eV (77%) too low, the 5 splittings on the surface 0.29 eV (31%) too low and the 3 recombinations 0.28 eV (22%) too high. In rev-vdW-DF2, 29 differences between them of over 0.2 eV (0.87 on average) were 58% off, and 86% had the right sign. So rev-vdW-DF2 missed our pass mark (0.2 eV and 25%, with differences under 50% off and 85% right in sign). RPBE met it. Trends between faces are barely tested. No measured case had a halogen, a precursor or a large ligand, or was on Mo or a silicide.", "That check is of clean faces. Among spectators only two values were checked, water's binding among O on Ru and CO's barrier to burning among O on Rh (with 0.44 of a layer, against the measured 0.5), and the mean absolute error was 0.18 eV (20% of the mean size) in rev-vdW-DF2, 0.33 (37%) in r²SCAN+rVV10, 0.18 (21%) in optB88-vdW and 0.27 (30%) in RPBE. These are too few for a pass.", "A lower arrangement may exist. A fragment that is no step's reactant has seldom had such a start.", "Of 161 random states and tops on covered faces, a search twice as long from another seed found one lower by over 0.1 eV for 29 (18%), by 1.12 eV at most, and only a higher one for 25. It found one for 1 of the 2 that had none.", "In 14 random cases with no spin in the narrower cells, VASP's r²SCAN+rVV10 gave the saddles' heights over their two ends within 0.008 eV of this program's on average (1.0% of their mean size), and 0.04 eV at worst."], "outcome": "The top is a saddle that was converged on DFT's forces, with a negative curvature along its mode. DFT relaxations from its two sides gave the structures before and after it. Those could stop at 0.05 eV/Å, so either may be a shelf and no true minimum.", "top_above_the_reactants_eV": {"covered": {"r²SCAN+rVV10": 2.69, "optB88-vdW": 2.48, "RPBE": 2.99}, "clean": {"r²SCAN+rVV10": 0.41, "optB88-vdW": 0.41, "RPBE": 0.25}}, "top_above_the_free_molecule_eV": {"covered": {"r²SCAN+rVV10": 2.23, "optB88-vdW": 1.85, "RPBE": 3.22, "signs": "agree"}, "clean": {"r²SCAN+rVV10": -0.09, "optB88-vdW": -0.17, "RPBE": 0.59}}, "top_above_the_products_eV": {"covered": {"r²SCAN+rVV10": 3.26, "optB88-vdW": 3.0, "RPBE": 2.9}, "clean": {"r²SCAN+rVV10": 1.34, "optB88-vdW": 1.28, "RPBE": 1.09}}, "reaction_energy_eV": {"covered": {"r²SCAN+rVV10": -0.57, "optB88-vdW": -0.51, "RPBE": 0.1, "signs": "differ, but only by RPBE's"}, "clean": {"rev-vdW-DF2": -0.97, "r²SCAN+rVV10": -0.92, "optB88-vdW": -0.87, "RPBE": -0.84}}, "rise_of_the_top_from_the_clean_face_eV": {"r²SCAN+rVV10": 2.31, "optB88-vdW": 2.01, "RPBE": 2.64, "signs": "agree"}, "rates": {"about": "By transition-state theory, at kT/h over the highest in free energy of the top and the two sides, with no tunnelling, diffusion or count of equivalent paths. Where two fragments meet, a constant is per site, and is to be multiplied by both coverages. The adsorbate's atoms vibrate harmonically on a rigid slab, with imaginary modes and those under 50 cm⁻¹ raised to that, which understates the entropy of what is loosely bound. They leave out the layer's own vibrations and the entropy of its arrangements.", "°C": [200, 300, 400], "forward": {"rev-vdW-DF2_zero_point_change_to_the_top_eV": -0.02, "rev-vdW-DF2_prefactor_over_the_top_at_300_°C_per_s": "1.3e+12", "log10_rate_constant_per_s": {"rev-vdW-DF2": [-13.4, -8.9, -5.8], "r²SCAN+rVV10": [-16.3, -11.4, -7.9], "optB88-vdW": [-14.1, -9.5, -6.3], "RPBE": [-19.6, -14.0, -10.1], "range": [6.2, 5.1, 4.3], "range_without_RPBE": [2.9, 2.5, 2.1]}}, "backward": {"rev-vdW-DF2_zero_point_change_to_the_top_eV": -0.03, "rev-vdW-DF2_prefactor_over_the_top_at_300_°C_per_s": "6.4e+12", "log10_rate_constant_per_s": {"rev-vdW-DF2": [-17.4, -12.1, -8.4], "r²SCAN+rVV10": [-21.6, -15.5, -11.3], "optB88-vdW": [-18.8, -13.2, -9.3], "RPBE": [-17.7, -12.4, -8.6], "range": [4.2, 3.4, 2.9], "range_without_RPBE": [4.2, 3.4, 2.9]}}, "from_the_gas": {"about": "Of an ideal gas that is trapped at every collision, and then either leaves or takes this step, on 15 sites a nm². It assumes a free way to where the path begins, which may be a ready hole in the layer, so the real chance may be orders of magnitude lower.", "collisions_per_site_and_s_at_10_Pa": [4800.0, 4400.0, 4000.0], "log10_chance_per_collision_if_the_way_in_is_free": {"rev-vdW-DF2": [-26.2, -22.3, -19.6], "r²SCAN+rVV10": [-28.9, -24.6, -21.5], "optB88-vdW": [-24.8, -21.2, -18.6], "RPBE": [-39.5, -33.3, -29.0], "range": [14.7, 12.1, 10.4], "range_without_RPBE": [4.1, 3.4, 2.9]}}}, "in_rev-vdW-DF2": {"apart": {"SiH2I2*": "it lies clear of the slab", "I*": "I to 1 Si", "SiH2I*": "Si to 1 Si"}, "along_the_path": {"before": {"eV_against_the_top_on_the_structures_mesh": -0.92, "parting_Si2–I5_Å": 2.53, "bonded": "I to 1 Si"}, "top": {"eV_against_the_top_on_the_structures_mesh": 0.0, "parting_Si2–I5_Å": 2.61, "bonded": "Si to 1 Si; I to 1 Si"}, "after": {"eV_against_the_top_on_the_structures_mesh": -1.32, "parting_Si2–I5_Å": 4.14, "bonded": "Si to 1 Si; I to 1 Si"}}, "at_the_top": {"bonds_to_the_slab_Å": {"Si2–Si(s)": [2.69], "I5–Si(s)": [3.1]}, "own_bonds_Å": {"I1–Si2": 2.48, "Si2–H3": 1.49, "Si2–H4": 1.5, "Si2–I5": 2.61}, "bader_charge_e": 0.1, "bader_charges_e": {"I1": -0.4, "Si2": 2.0, "H3": -0.61, "H4": -0.59, "I5": -0.3}, "work_function_eV": {"the_layer_alone": 6.3, "with_it": 5.86}, "wavenumbers_cm-1": "69i 25 28 40 54 77 121 216 321 427 599 788 908 2115 2122", "to_the_nearest_spectators_Å": ["I5–F(l) 3.12", "I5–F(l) 3.20", "I5–F(l) 3.23"]}}, "notes": ["SiH2I2* is bound differently on the clean face (I to 1 Ti), so the two faces' values are of unlike states.", "In RPBE the reactant lies above the free molecule at this structure, so barriers and rates from that state mean little there."], "doubts": ["Some of these results are doubtful; see the notes after them."], "notes_on_the_results": {"doubts": ["SiH2I2*, with the layer, moves an atom of the slab by about 1.7 Å, so it doesn't simply lie on the face as that was cut.", "SiH2I2* on the clean face has a pose 0.46 eV lower in rev-vdW-DF2 that counts as broken, though its Si–H distance is only 2.06 Å, so its energy depends on where a bond is taken to end.", "In rev-vdW-DF2 2 of 5 starts of SiH2I2* on the clean face didn't stay as they were. The lowest of those became SiHI2* + H*, 0.46 eV below the given state, which may be short-lived.", "On PET-MAD 17 of 112 starts of SiH2I2* on the clean face broke up, so it may split as it lands. Its state is only the lowest that stayed whole.", "I*, with the layer, moves an atom of the slab by about 2.16 Å, so it doesn't simply lie on the face as that was cut.", "SiH2I*, with the layer, moves an atom of the slab by about 1.75 Å, so it doesn't simply lie on the face as that was cut.", "In rev-vdW-DF2 1 of 3 starts of SiH2I* didn't stay as they were. The lowest of those moved an atom of the surface by 2.7 Å, 0.09 eV below the given state, which may be short-lived.", "The top, with the layer, moves an atom of the slab by about 2.15 Å, so it doesn't simply lie on the face as that was cut."]}, "run_times": ["a search for a fragment's layers with the learned potential PET-MAD (102 atoms): 4,499 s on 16 vCPUs (AMD EPYC).", "anneals by molecular dynamics, and relaxations with a learned potential, and not DFT (93 atoms): 82 s on one shared H100.", "relaxations with a learned potential, and not DFT (93 atoms): 4 s on one shared H100.", "rev-vdW-DF2 relaxation of a slab in our DFT code, 5 runs (93 atoms): 66 to 252 s each on 16 vCPUs (AMD EPYC, Intel Xeon).", "rev-vdW-DF2 single point on a slab in our DFT code, with a search for lower electronic states, 4 runs (93 to 98 atoms): 32 to 386 s each on 16 vCPUs (AMD EPYC, Intel Xeon).", "a search for a fragment's poses with the learned potential PET-MAD (77 atoms): 744 s on 16 vCPUs (AMD EPYC).", "a search for a step's saddles with the learned potential PET-MAD, 3 runs (77 to 98 atoms): 1,220 to 2,683 s each on 16 vCPUs (AMD EPYC, Intel Xeon).", "a search for a fragment's poses among spectators with the learned potential PET-MAD (98 atoms): 789 s on 16 vCPUs (Intel Xeon).", "rev-vdW-DF2 search for a saddle and its ends in our DFT code, with the learned potential PET-MAD choosing the steps, 2 runs (98 atoms): 845 to 6,043 s each on 16 vCPUs (Intel Xeon).", "r²SCAN+rVV10 single point on a slab in our DFT code, with a search for lower electronic states, 2 runs (93 to 98 atoms): 331 to 362 s each on 16 vCPUs (Intel Xeon).", "optB88-vdW single point on a slab in our DFT code, with a search for lower electronic states, 2 runs (93 to 98 atoms): 46 to 85 s each on 16 vCPUs (AMD EPYC, Intel Xeon).", "RPBE single point on a slab in our DFT code, with a search for lower electronic states, 2 runs (93 to 98 atoms): 45 to 86 s each on 16 vCPUs (AMD EPYC, Intel Xeon).", "rev-vdW-DF2 force constants of an adsorbate by finite differences in our DFT code (98 atoms): 335 s on 16 vCPUs (AMD EPYC)."]}